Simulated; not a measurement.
{"formula": "SrNiIrSn2", "space_group": "I-4m2", "property": "magnetic ground state among collinear orders", "method": {"name": "r²SCAN", "program": "dft", "known_error": "On metals of V to Ni other than oxides and halides in our tests, it told rightly whether a magnet has a net moment or is an antiferromagnet in 82 of 96, made strong magnets' net moments 14% too large on average, and gave moments to 13 of 22 that have no magnetic order. Its competing phases and elements may have used any of our builds. Put on one zero, their energies agreed within 0.13 meV per atom in nine of ten, but about one magnetic run in fifty ended in another state."}, "notes": ["The moments are spins alone, and a site's is that within a sphere whose radius is about 0.4 of its atom's shortest bond.", "The values with spin–orbit coupling rest on a further run, with no atom moved and the spins started along c. All the others leave it out.", "Plain r²SCAN's moments in the antiferromagnetic metals that we tested were about right where the measured ones are large, but 1 to 2 μB too high where those are about 2 μB or less. Plain r²SCAN also gives moments, small or large, to many metals that have no magnetic order."], "caution": "Some of these results are doubtful; see the notes after them.", "structure": {"cell": {"a": 4.421, "c": 11.382}, "sites": [["Sr", "2a", 0, 0, 0], ["Ni", "2c", 0, 0.5, 0.25], ["Ir", "2d", 0, 0.5, 0.75], ["Sn", "4e", 0, 0, 0.3676]], "relaxed_in": "r²SCAN", "starting_structure": "a calculated one from the Alexandria database"}, "values": {"magnetic_order": "antiferromagnetic", "kind_of_order_is_decided_in_this_method": false, "net_moment_μB_per_formula_unit": 0.0, "site_moments_μB": {"Ni": [0.43, -0.43], "Ir": [0.17, -0.17]}, "with_spin_orbit": {"sizes_of_spin_moments_μB": {"Ni": 0.43, "Ir": 0.16}}, "without_it_on_the_same_k_points": {"sizes_of_spin_moments_μB": {"Ni": 0.46, "Ir": 0.18}}, "list_of_orders": [{"order": "no moments", "energy_meV_per_magnetic_atom": 0}, {"order": "the ground state's order (spins opposed in all of the Ir–Ni pairs at 5.62 Å)", "energy_meV_per_magnetic_atom": 0.4}, {"order": "parallel spins", "energy_meV_per_magnetic_atom": 5.0}]}, "ground_state": {"method": "r²SCAN", "program": "dft", "energy_above_hull_meV_per_atom": 92}, "notes_on_the_results": {"notes": ["By their coarse meshes of k-points, the list's energies can be several meV off.", "The magnetic order is undecided, since the lowest states are too close to rank with confidence. One of them has a net moment of 0.6 μB per formula unit, and the values are for another. Spins are parallel out to 6.25 Å, and opposed in all of the Ni–Ni pairs at 6.49 Å and in none at 8.84 Å. The spins form alternating (001) layers, 5.7 Å apart. Only some starts reach its moments, and DFT often gives such a metal moments that the real one lacks, so this one's may not be real.", "This is the lowest state found from eight collinear starts. The list's distances and energies, per Ni, are from rougher runs with fewer k-points, on the structure relaxed from parallel spins. With the two compared states relaxed and with the full k-points, this state lies 1.5 meV per Ni below the state without moments."]}}